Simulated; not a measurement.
{"formula": "NdRu2P2", "space_group": "I4/mmm", "property": "Mössbauer parameters", "of": {"nucleus": "99Ru"}, "method": {"name": "r²SCAN", "program": "our DFT code", "known_error": "In our tests its isomer shifts missed 11 measured ones by 0.06 mm/s on average, of a range of 1.9."}, "notes": ["The parameters are for atoms at rest. Velocities are for the γ ray of 89.4 keV. The coupling is eQVzz, for the excited level's tabulated quadrupole moment Q of +231 mb (Stone, IAEA, INDC(NDS)-0833, 2021).", "The isomer shift is against Ru metal, from the density at the nucleus by a straight line that is fitted to the measured shifts of 11 sites. Four of those are complex ions, which we calculated in salts of our own choice. We haven't compared this nucleus's calculated couplings with measured ones. Any hyperfine field from the 4f moments of Nd is left out.", "The remaining notes are on the crystal's structure and ground state.", "Nd is calculated as trivalent, with its 4f electrons held in the core, so their moment and levels are left out. Its PAW file is pslibrary's, regenerated with an added f projector that was set by agreement with VASP."], "values": {"sites": {"Ru": {"isomer_shift_mm_per_s": -0.43, "quadrupole_coupling_mm_per_s": 0.18, "Vzz_1e21_V_per_m2": 2.29, "asymmetry": 0, "Vzz_axis": "along c"}}}, "structure": {"cell": {"a": 4.027, "c": 10.419}, "sites": [["Nd", "2a", 0, 0, 0], ["Ru", "4d", 0, 0.5, 0.25], ["P", "4e", 0, 0, 0.3611]], "relaxed_in": "r²SCAN", "starting_structure": "a calculated one from the Materials Project"}, "ground_state": {"method": "r²SCAN", "program": "our DFT code", "energy_above_hull_meV_per_atom": 0, "magnetic_order_without_4f_moments": "none"}, "notes_on_the_results": {"notes": ["By Löwdin's projections, Ru's d orbitals hold 7.52 electrons, and dxy + dx²−y² − (dxz + dyz)/2 − dz² is −0.18, with z along the axis of Vzz. These counts move charge from anions to cations, so they compare only between sites with like neighbours, and to about 0.03 electron. A positive imbalance makes Vzz more positive, but uneven p orbitals, which aren't counted, often outweigh it."]}, "run_times": {"this_property": ["Our DFT code, r²SCAN single point with electric field gradients, 2 runs (5 atoms): 11 s (2,304 k-points) and 21 s (4,608 k-points) on 4 vCPUs (AMD EPYC).", "Our DFT code, r²SCAN single point (5 atoms, 1,125 k-points): 11 s on 4 vCPUs (AMD EPYC).", "Together these used 2.9 vCPU-minutes."]}}